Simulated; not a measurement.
{"title": "The residual resistivity of Cu3Al (space group Pmmn) with vacancies on sites of Al, 6.2 for each 100 of all its sites, which is 25% of its Al sites", "composition, at.%": {"Al": 20.0, "Cu": 80.0}, "the perfect crystal": "Cu3Al (space group Pmmn), Pmmn (59)", "series": ["The residual resistivity of Cu3Al (space group Pmmn) with vacancies on sites of Al", "The residual resistivity of Cu3Al (space group Pmmn) with defects, about 6 for each 100 of all the crystal's sites", "The residual resistivity of aluminides with vacancies on sites of Al, about 6 for each 100 of all the crystal's sites"], "method": "The Kubo–Greenwood formula, summed by our own script on the levels and velocities of plane-wave PAW DFT in VASP 6.6.1, in r²SCAN, PBEsol and LDA, all on structures that PBEsol relaxed at 400 eV on 2×2×2 k-points. Each method has one self-consistent run on each cell, on 8 other inequivalent k-points, at 400 eV, with a Gaussian smearing of 0.1 eV and the PBE PAW datasets Al and Cu. The runs have no spin, and no moments were tried. A periodic cell conducts perfectly by itself, so each one's conductivity, as a mean over directions, was summed with an added scattering rate η of 0.1 to 0.5 eV (a Lorentzian's half width), and fitted to 1/(ρ + aη) + cη. The result is the cells' mean ρ, and the extrapolation is our own. The atoms are at rest, so it leaves out phonons, as well as grain boundaries, surfaces, spin–orbit coupling and localisation beyond the cell.", "structures found by": "Three supercells of different shapes each had 48 Al and 144 Cu sites. In each, 12 random Al atoms were taken out. Each cell was shaken and relaxed on the learned potential PET-MAD, and PBEsol then relaxed its atoms and its cell. The disorder is frozen in, and wasn't annealed. We didn't calculate whether the crystal would hold so much, or would hold it in this form, so a real film may instead have other defects, clusters or a second phase.", "our tests": "We compared about 680 of our results with about 3 defects for each 100 sites, in PBEsol, with the dilute limit by another method and program, which they needn't match exactly. In hosts with ample carriers, about 530 defects with no spin gave a median of 0.99 times that limit, with four fifths between 0.78 and 1.22 times, and all between 0.3 and 2.5. Another 70 weak scatterers, whose limit is under 5 µΩ·cm, gave 0.8 to 2.3 times, and 34 that were run with spin 0.2 to 1.9. In semimetals and other hosts with few carriers, 46 gave 0.1 to 3.3 times. That leaves out the cases that we call unresolved and ten whose guests lay in another place, and no larger amount was compared. The functionals share these errors, so their spread is no bound on them.", "lab check": "This method narrowly passed its lab check on crystals. r²SCAN (or PBEsol, for three with moments) was off by a factor of 1.32 on average, where our limit for passing is 1.35, against the measured residual resistivities of 21 crystals with 2 to 26% of vacancies or solutes. It gave 0.6 to 1.3 times the measured value, but 3.5 times for one nitride whose perfect crystal is unstable. It put in the right order all ten pairs that differ only in amount, and whose measured values differ by over 20%. None had interstitials or exchanged atoms, and none was of NiAl, TiN, Ru, Mo, Rh or Ir.", "doubts": ["Some of these results are doubtful; see the notes after them."], "results": {"r²SCAN": {"the residual resistivity, in µΩ·cm": 21.2, "the same from each cell alone, µΩ·cm": [21.2, 18.7, 23.9], "the same from η of 0.2 to 0.6 eV, µΩ·cm": 22.3, "the same for the perfect crystal, which should give zero, µΩ·cm": 0.5, "states at the Fermi level, per eV and atom": 0.29, "the perfect crystal's states there": 0.29}, "PBEsol": {"the residual resistivity, in µΩ·cm": 19.6, "the same from each cell alone, µΩ·cm": [19.7, 17.0, 22.2], "the same from η of 0.2 to 0.6 eV, µΩ·cm": 20.7, "the same for the perfect crystal, which should give zero, µΩ·cm": 0.6, "states at the Fermi level, per eV and atom": 0.31, "the perfect crystal's states there": 0.31}, "LDA": {"the residual resistivity, in µΩ·cm": 19.4, "the same from each cell alone, µΩ·cm": [19.4, 16.8, 21.9], "the same from η of 0.2 to 0.6 eV, µΩ·cm": 20.4, "the same for the perfect crystal, which should give zero, µΩ·cm": 0.6, "states at the Fermi level, per eV and atom": 0.31, "the perfect crystal's states there": 0.31}}, "the methods' range, as % of their mean": 9, "the resistivity over the number of defects for each 100 of all the sites, µΩ·cm": {"r²SCAN": 3.4, "PBEsol": 3.1, "LDA": 3.1}, "each element's rough share of the states at the Fermi level within the atoms' spheres, in r²SCAN, %": {"Al": 8, "Cu": 92}, "the relaxed cells, in PBEsol": {"density, g/cm³": 7.56, "the perfect crystal's density, g/cm³": 7.58, "swelling over the perfect crystal with as many sites, % by volume (unsure by 0.5 points or more)": -2.8, "the largest principal strain of any cell against the perfect crystal, at equal volumes, % (unsure by up to 2 points)": 0.5, "rms move of the atoms from their sites, Å": 0.05, "shortest and typical distance from an atom of the first element to the nearest of the second, Å": {"Al–Al": [3.5, 3.58], "Al–Cu": [2.5, 2.53], "Cu–Cu": [2.43, 2.49]}}, "the first cell": {"vectors, Å": [[-8.296, -10.138, -0.002], [-8.29, 5.064, -8.836], [8.277, -5.055, -8.819]], "atoms, Å": [["Al", -12.45, -5.14, -5.92], ["Al", -10.37, -2.56, -7.37], ["Al", -8.33, -5.07, -10.31], ["Al", -6.24, -2.5, -11.79], ["Al", -8.31, -5.1, -5.87], ["Al", -6.21, -2.48, -7.32], ["Al", -0.01, -10.15, -10.28], ["Al", -8.25, 0.0, -5.9], ["Al", -4.15, -10.18, -10.32], ["Al", -2.06, -7.62, -11.77], ["Al", -4.16, -10.15, -5.87], ["Al", -2.07, -7.59, -7.33], ["Al", -2.08, -7.59, -2.95], ["Al", -4.15, -5.05, -10.29], ["Al", -2.06, -2.49, -11.77], ["Al", -4.13, -5.01, -5.86], ["Al", -2.09, -2.47, -7.3], ["Al", -4.14, -5.04, -1.49], ["Al", -4.17, -5.06, -14.73], ["Al", -2.06, -2.51, -16.21], ["Al", -4.15, 0.06, -10.3], ["Al", -10.39, -7.58, -11.77], ["Al", 2.06, -7.58, -7.36], ["Al", 0.03, -5.06, -10.29], ["Al", 2.09, -2.56, -11.78], ["Al", 2.05, -2.55, -7.33], ["Al", -8.29, 0.03, -10.32], ["Al", -8.31, -10.12, -10.32], ["Al", -6.25, -7.62, -11.8], ["Al", -0.06, -0.03, -5.85], ["Al", -6.26, -7.61, -7.34], ["Al", -0.01, -0.02, -1.47], ["Al", -6.25, -7.64, -2.92], ["Al", -6.23, -7.63, -16.18], ["Al", 4.13, -5.05, -5.91], ["Al", -2.07, -12.68, -7.36], ["Cu", -4.16, -7.62, -14.7], ["Cu", -10.39, -5.13, -7.39], ["Cu", -12.43, -3.87, -8.14], ["Cu", -12.43, -1.3, -8.12], ["Cu", -10.38, -3.85, -5.15], ["Cu", -2.07, -6.32, -13.97], ["Cu", -8.29, -2.51, -10.28], ["Cu", -6.24, -5.06, -11.81], ["Cu", -8.3, -3.8, -12.55], ["Cu", -0.01, -6.28, -3.72], ["Cu", -6.24, -3.78, -9.55], ["Cu", -6.21, -1.21, -9.55], ["Cu", -8.28, -2.54, -5.85], ["Cu", -6.22, -5.06, -7.36], ["Cu", -8.29, -3.81, -8.07], ["Cu", -8.29, -1.26, -8.1], ["Cu", -6.22, -3.76, -5.1], ["Cu", -6.16, -1.25, -5.1], ["Cu", 0.03, -7.6, -10.29], ["Cu", -6.22, -5.03, -2.95], ["Cu", -8.27, -3.81, -3.67], ["Cu", 0.05, -6.34, -12.49], ["Cu", 2.06, -8.84, -9.6], ["Cu", 2.09, -6.33, -9.6], ["Cu", 0.05, -2.49, -14.75], ["Cu", -6.18, 0.09, -7.35], ["Cu", -8.23, 1.29, -8.12], ["Cu", -8.25, 3.78, -8.09], ["Cu", -6.17, 1.26, -5.18], ["Cu", 2.07, -1.3, -14.03], ["Cu", -4.15, -7.61, -10.29], ["Cu", -2.09, -10.21, -11.79], ["Cu", -4.15, -8.9, -12.52], ["Cu", -4.15, -6.34, -12.51], ["Cu", -2.08, -8.88, -9.55], ["Cu", -2.07, -6.31, -9.54], ["Cu", -4.17, -7.6, -5.86], ["Cu", -2.06, -10.14, -7.37], ["Cu", -4.16, -8.88, -8.09], ["Cu", -4.16, -6.34, -8.08], ["Cu", -2.06, -8.87, -5.15], ["Cu", -2.05, -6.29, -5.15], ["Cu", -12.44, -2.59, -10.3], ["Cu", -10.4, -5.06, -11.79], ["Cu", -4.17, -8.9, -3.63], ["Cu", -4.16, -6.33, -3.67], ["Cu", -10.39, -3.82, -9.58], ["Cu", -10.37, -1.25, -9.58], ["Cu", -4.15, -2.5, -10.28], ["Cu", -2.07, -5.05, -11.78], ["Cu", -4.15, -3.77, -12.52], ["Cu", -4.16, -1.24, -12.52], ["Cu", -2.07, -3.76, -9.54], ["Cu", -2.09, -1.2, -9.53], ["Cu", -4.15, -2.45, -5.83], ["Cu", -2.06, -5.04, -7.33], ["Cu", -4.15, -3.75, -8.08], ["Cu", -4.15, -1.19, -8.04], ["Cu", -2.06, -3.75, -5.1], ["Cu", -2.14, -1.24, -5.06], ["Cu", -4.15, -2.48, -1.5], ["Cu", -2.08, -5.0, -2.97], ["Cu", -4.15, -3.72, -3.65], ["Cu", -4.15, -1.26, -3.63], ["Cu", -2.07, -3.75, -0.8], ["Cu", -2.1, -1.27, -0.8], ["Cu", -4.15, -2.52, -14.71], ["Cu", -10.36, 0.01, -7.39], ["Cu", 4.14, -8.83, -8.12], ["Cu", 4.14, -6.3, -8.17], ["Cu", -2.06, -3.79, -13.98], ["Cu", -2.03, -1.23, -14.0], ["Cu", -12.49, -7.52, -10.31], ["Cu", -2.07, 0.02, -11.81], ["Cu", -4.21, 1.32, -12.51], ["Cu", -12.47, -6.33, -12.49], ["Cu", -10.4, -8.81, -9.5], ["Cu", -10.43, -6.32, -9.56], ["Cu", -4.12, 2.43, -5.93], ["Cu", -2.16, 0.12, -7.29], ["Cu", -4.18, 1.33, -8.1], ["Cu", -12.47, -6.38, -8.12], ["Cu", -2.11, 1.28, -5.08], ["Cu", -10.37, -6.41, -5.19], ["Cu", 4.19, -2.62, -10.34], ["Cu", -2.14, 0.0, -2.92], ["Cu", -4.13, 1.18, -3.71], ["Cu", -4.1, -11.5, -12.53], ["Cu", 6.2, -3.82, -9.58], ["Cu", -2.09, -11.44, -9.6], ["Cu", -0.01, -7.58, -5.87], ["Cu", 2.04, -10.13, -7.37], ["Cu", -0.01, -8.88, -8.05], ["Cu", -0.01, -6.3, -8.05], ["Cu", -6.27, -3.81, -14.0], ["Cu", 2.03, -6.3, -5.17], ["Cu", 0.0, -2.51, -10.28], ["Cu", 2.12, -5.1, -11.76], ["Cu", 0.02, -3.77, -12.53], ["Cu", 0.02, -1.23, -12.59], ["Cu", 2.1, -3.82, -9.57], ["Cu", 2.07, -1.27, -9.56], ["Cu", -0.02, -2.57, -5.84], ["Cu", 2.05, -5.06, -7.39], ["Cu", -0.02, -3.79, -8.05], ["Cu", -0.03, -1.25, -8.09], ["Cu", 2.01, -3.81, -5.13], ["Cu", 2.04, -1.32, -5.06], ["Cu", 0.02, -2.52, -1.49], ["Cu", -6.24, 0.06, -11.8], ["Cu", -0.02, -3.78, -3.7], ["Cu", -0.06, -1.31, -3.65], ["Cu", -6.21, 1.34, -9.59], ["Cu", -6.21, 3.77, -9.55], ["Cu", -8.32, -7.59, -10.26], ["Cu", -6.22, -10.15, -11.81], ["Cu", -8.31, -8.87, -12.55], ["Cu", -8.31, -6.31, -12.56], ["Cu", -6.23, -8.89, -9.56], ["Cu", -6.24, -6.32, -9.56], ["Cu", -8.35, -7.64, -5.86], ["Cu", -6.24, -10.15, -7.35], ["Cu", -8.35, -8.86, -8.07], ["Cu", -8.36, -6.37, -8.07], ["Cu", -6.25, -8.91, -5.11], ["Cu", -6.22, -6.33, -5.12], ["Cu", -0.04, -12.68, -10.27], ["Cu", -6.22, -10.22, -2.91], ["Cu", -8.37, -8.89, -3.64], ["Cu", -8.34, -6.39, -3.67], ["Cu", -14.48, -3.87, -9.56], ["Cu", -6.21, -6.35, -0.73], ["Cu", -8.3, -7.6, -14.71], ["Cu", -14.53, -5.16, -7.37], ["Cu", -8.29, -8.92, -16.87], ["Cu", -0.01, -11.4, -8.06], ["Cu", -6.29, -8.93, -14.01], ["Cu", -6.27, -6.33, -14.0], ["Cu", 4.12, -2.53, -5.85], ["Cu", -2.06, -0.01, -16.21], ["Cu", 4.15, -3.82, -8.15], ["Cu", -4.16, -11.44, -8.11], ["Cu", -10.35, -8.88, -14.0], ["Cu", -10.32, -6.31, -14.0]]}, "notes_on_the_results": {"doubts": ["These vacancies began as plain ones. In our other runs a lone one on some or all of those sites is only metastable, as it's lower once an atom of the other element has moved into it. We didn't calculate that form's resistivity."]}, "run_times": ["relaxations with the learned potential PET-MAD, and not DFT, 4 runs (180 to 192 atoms): 26 to 44 s each on 4 vCPUs (AMD EPYC, Intel Xeon).", "PBEsol relaxation, in VASP, 4 runs (180 to 192 atoms): 1,714 to 2,583 s each on 32 vCPUs (AMD EPYC).", "r²SCAN single point with optical matrix elements, in VASP, 6 runs (180 to 192 atoms): 1,693 to 2,644 s each on 32 vCPUs (AMD EPYC, Intel Xeon).", "PBEsol single point with optical matrix elements, in VASP, 6 runs (180 to 192 atoms): 1,241 to 2,747 s each on 32 vCPUs (AMD EPYC, Intel Xeon).", "LDA single point with optical matrix elements, in VASP, 6 runs (180 to 192 atoms): 1,315 to 2,670 s each on 32 vCPUs (AMD EPYC, Intel Xeon)."]}